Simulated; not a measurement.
{"formula": "Y3SbSe2", "space_group": "P-3m1", "property": "relaxed structure and formation energy", "method": {"name": "r²SCAN+rVV10", "program": "dft"}, "notes": ["A learned potential took the relaxation's first steps, and DFT finished it. No distortion of lower symmetry was looked for, except any that an order of spins or orbitals brings, so the crystal may be unstable against one.", "The values with spin–orbit coupling rest on a further run, with no atom moved. All the others leave it out.", "The hull is built from a list of measured and predicted phases of these elements, in the same method. Most of those were relaxed by a learned potential and then loosely by DFT, which in a few left the potential's cell as it was.", "In our tests the cohesive energies of 22 transition metals missed by 0.4 eV per atom on average, and a compound carries its elements' errors in proportion.", "The states at the Fermi level are averaged over about 0.1 eV.", "A label such as Y1 counts that element's sites, in the structure's order.", "The formation energy is relative to hcp Y (ferromagnetic in r²SCAN+rVV10, unlike the real metal; the moments lower that metal by about 40 meV per Y atom), rhombohedral Sb and trigonal Se."], "values": {"formation_energy_eV_per_atom": -1.827, "energy_above_hull_meV_per_atom": 11, "cohesive_energy_eV_per_atom": 5.37, "band_gap_eV": 0.0, "states_at_fermi_level_per_eV_per_atom": 0.39, "unenhanced_sommerfeld_coefficient_mJ_per_K2_per_mol_of_atoms": 0.91, "density_g_per_cm3": 5.92, "volume_Å3_per_atom": 25.53, "magnetic_order": "none", "formation_energy_with_spin_orbit_eV_per_atom": -1.826, "band_gap_with_spin_orbit_eV": 0.0, "states_at_fermi_level_with_spin_orbit_per_eV_per_atom": 0.39, "dimensions_of_bonding": 3, "is_polar": false, "nearest_neighbours_Å": {"Y–Se": 2.9, "Y–Sb": 3.02}, "neighbours": {"Y1": "6 Se at 2.90 Å [YSe₆ octahedron]", "Y2": "3 Se at 2.91 Å and 3 Sb at 3.02 Å", "Sb": "6 Y at 3.02 Å [octahedron]", "Se": "6 Y (3 at 2.90 and 3 at 2.91 Å) [SeY₆ octahedron]"}, "lowest_mixture_of_other_formulas": [{"formula": "YSe", "space_group": "Fm-3m", "share_of_atoms": 0.5, "formation_energy_eV_per_atom": -2.041, "structure_is_from": "the Materials Project"}, {"formula": "Y3Sb2Se", "space_group": "Immm", "share_of_atoms": 0.5, "formation_energy_eV_per_atom": -1.634, "structure_is_from": "OQMD"}], "energy_above_that_mixture_meV_per_atom": 11}, "structure": {"cell": {"a": 4.176, "c": 10.143}, "sites": [["Y", "1a", 0, 0, 0], ["Y", "2d", "1/3", "2/3", 0.3203], ["Sb", "1b", 0, 0, 0.5], ["Se", "2d", "1/3", "2/3", 0.8411]], "relaxed_in": "r²SCAN+rVV10", "before_relaxation": {"source": "a calculated one from the Open Quantum Materials Database", "space_group": "P-3m1", "cell": {"a": 4.193, "c": 10.209}, "sites": [["Y", "1a", 0, 0, 0], ["Y", "2d", "1/3", "2/3", 0.3208], ["Sb", "1b", 0, 0, 0.5], ["Se", "2d", "1/3", "2/3", 0.84]]}}, "notes_on_the_results": {"notes": ["Through its 6 Se, Y1 shares edges with 12 Y, and corners with 6 Y (Y–Se–Y 180°). Through its 3 Se, Y2 shares edges with 3 Y, and corners with 9 Y (Y–Se–Y 92 to 180°). That count leaves out Sb.", "Another structure of this formula, one from Alexandria in space group Immm, lies 4 meV per atom below the crystal, which counts as a tie, and has nearly the same volume.", "No lower state came from starting with parallel or opposed spins."], "on_the_method": {"known_error": "On compounds with a large volume per atom in our tests, it missed measured formation enthalpies by 0.06 eV per atom and volumes by 1.7% on average. Its competing phases and elements may have used any of our builds. Put on one zero, their energies agreed within 0.13 meV per atom in nine of ten, but about one magnetic run in fifty ended in another state."}}, "run_times": {"relaxation_and_ground_state": ["The learned potential PET-MAD, first guess at the structure, which DFT may not use (6 atoms): 10 s on 4 vCPUs (Intel Xeon).", "r²SCAN+rVV10 single point, 7 runs (6 atoms): from 5 s (243 k-points, light settings) to 12 s (243 k-points, spin-polarised, light settings) on 4 vCPUs (AMD EPYC), summing to 61 s.", "r²SCAN+rVV10 single point, 3 runs (12 atoms, 144 k-points, spin-polarised, light settings): 7 to 14 s each on 16 vCPUs (AMD EPYC), summing to 31 s.", "r²SCAN+rVV10 relaxation, 2 runs (6 atoms): 8 s (243 k-points, 5 steps) and 9 s (576 k-points, 4 steps) on 16 vCPUs (AMD EPYC).", "r²SCAN+rVV10 single point with band energies (6 atoms, 400 k-points, bands at 192 k-points): 6 s on 16 vCPUs (AMD EPYC).", "r²SCAN+rVV10 single point with density of states (6 atoms, 144 k-points, 1,152-point k-mesh for the density of states): 14 s on 4 vCPUs (AMD EPYC).", "r²SCAN+rVV10+SOC single point with density of states (6 atoms, 144 k-points, 1,152-point k-mesh for the density of states): 12 s on 16 vCPUs (AMD EPYC).", "Together these used 23 vCPU-minutes."]}}